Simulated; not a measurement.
{"formula": "MgSnF4", "space_group": "P-1", "property": "surface energy and band edges", "of": {"face": "(1 -1 0)", "termination": "half a plane of Sn2F2, with F at 0.90 Å beneath it as cut"}, "method": {"name": "r²SCAN on a slab, with HSE06 for the band edges that are marked so", "program": "dft", "known_error": "In our tests on ten faces, ionisation energies were on average 0.4 eV off in HSE06 and 0.8 in r²SCAN, and up to 1.1 and 1.7 too low (MgO), and seven faces' affinities 0.3 and 0.4 eV off on average, and up to 0.9 and 1.2; the surface energy is untested."}, "notes": ["The cut leaves half of one plane on each side, and a face that ends in a whole plane can have very different values.", "The slab is bare and stoichiometric. A learned potential (PET-OMat) chose its cut and starting positions, from which r²SCAN relaxed it, with its middle held. A reconstruction may have been missed.", "The values leave out spin–orbit coupling.", "The remaining notes are on the crystal's structure and ground state.", "The gap of a halide in r²SCAN is typically 25 to 35% too narrow, by our tests."], "caution": "The crystal's structure or ground state is in some doubt; see the notes after the results.", "values": {"surface_energy_J_per_m2": 0.34, "ionisation_energy_eV": 6.34, "electron_affinity_eV": 2.29, "ionisation_energy_hse06_eV": 6.71, "electron_affinity_hse06_eV": 2.04, "gap_at_face_eV": 4.05, "tensile_surface_stress_averaged_over_directions_N_per_m": 0.4, "outer_atoms_move_out_from_slab_middle_A": {"Sn": -0.02, "F": 0.0}}, "structure": {"cell": {"a": 4.967, "b": 5.423, "c": 6.6, "alpha": 73.39, "beta": 71.06, "gamma": 89.87}, "sites": [["Mg", "1a", 0, 0, 0], ["Mg", "1e", 0.5, 0.5, 0], ["Sn", "2i", 0.231, 0.7337, 0.5722], ["F", "2i", 0.0183, 0.9669, 0.3066], ["F", "2i", 0.1864, 0.4475, 0.298], ["F", "2i", 0.2425, 0.3382, 0.8856], ["F", "2i", 0.3367, 0.8193, 0.8846]], "relaxed_in": "r²SCAN", "starting_structure": "a calculated one from the Alexandria database", "slab": {"atoms": 60, "thickness_A": 18.3, "surface_cell": {"a": 6.6, "b": 7.36, "gamma": 115.4}}}, "ground_state": {"method": "r²SCAN", "program": "dft", "energy_above_hull_meV_per_atom": 27, "magnetic_order": "none"}, "notes_on_the_results": {"notes": ["The cut breaks 4.6 Mg–F (1.97 Å) bonds per nm², besides 9.1 Sn–F (2.53 to 2.76 Å) contacts, for the two new faces together.", "The remaining notes are on the crystal's structure and ground state.", "Learned potentials relaxed some other structures of this formula and put them higher, and DFT didn't calculate them, so one may still be lower."]}, "run_times": {"this_property": ["The learned potential PET-OMat, first guess at the structure, which DFT may not use (12 atoms): 14 s on 4 vCPUs (AMD EPYC).", "The learned potential PET-OMat, screening and relaxations of candidate slabs, 3 runs (at most 128 atoms): from 77 s (1 face) to 7.2 min (16 faces) on 16 vCPUs, summing to 11 min.", "r²SCAN relaxation in a fixed cell, 6 runs (cell with vacuum): from 12 s (24 atoms, 12 k-points, 6 steps) to 47 s (60 atoms, 9 k-points, 7 steps) on 16 vCPUs (AMD EPYC), summing to 2.8 min.", "r²SCAN single point, 6 runs (cell with vacuum): from 8 s (36 atoms, 9 k-points) to 27 s (60 atoms, 12 k-points) on 16 vCPUs (AMD EPYC), summing to 1.7 min.", "r²SCAN single point, 6 runs: from 9 s (12 atoms, 63 k-points) to 21 s (36 atoms, 4 k-points, cell with vacuum) on 4 vCPUs (AMD EPYC), summing to 84 s.", "r²SCAN single point with band energies, 3 runs (cell with vacuum): from 34 s (36 atoms, 20 k-points, bands at 38 k-points) to 55 s (60 atoms, 12 k-points, bands at 20 k-points) on 16 vCPUs (AMD EPYC), summing to 2.3 min.", "r²SCAN single point with band energies, 2 runs (12 atoms, bands at 1 k-point): 8 s (36 k-points) and 9 s (48 k-points) on 4 vCPUs (AMD EPYC).", "HSE06 single point with band energies (12 atoms, 36 k-points, bands at 2 k-points): 13 s on 16 vCPUs (AMD EPYC).", "HSE06 single point, 3 runs (cell with vacuum): from 35 s (24 atoms, 9 k-points) to 41 s (36 atoms, 4 k-points) on 16 vCPUs (AMD EPYC), summing to 1.9 min.", "Together these used 5.5 vCPU-hours.", "These runs were for 3 cuts of its faces together."]}}